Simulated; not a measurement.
{"formula": "Ca3PdAg2", "space_group": "P4/mmm", "property": "relaxed structure and formation energy", "method": {"name": "r²SCAN", "program": "dft", "known_error": "On alloys and other crystals with few anions or none in our tests, it missed measured formation enthalpies by 0.05 eV per atom and volumes by 1.5% on average. Its competing phases and elements may have used any of our builds. Put on one zero, their energies agreed within 0.13 meV per atom in nine of ten, but about one magnetic run in fifty ended in another state."}, "notes": ["A learned potential took the relaxation's first steps, and DFT finished it. No distortion of lower symmetry was looked for, except any that an order of spins or orbitals brings, so the crystal may be unstable against one.", "The hull is built from a list of measured and predicted phases of these elements, in the same method. Most of those were relaxed by a learned potential and then loosely by DFT, which in a few left the potential's cell as it was.", "In our tests the cohesive energies of 22 transition metals missed by 0.4 eV per atom on average, and a compound carries its elements' errors in proportion.", "The states at the Fermi level are averaged over about 0.1 eV.", "A label such as Ca1 counts that element's sites, in the structure's order.", "The formation energy is relative to fcc Ca, fcc Pd (ferromagnetic in r²SCAN, unlike the real metal; the moments lower that metal by about 10 meV per Pd atom) and fcc Ag.", "Our list of phases has no other structure of this formula, so none was compared."], "structure": {"cell": {"a": 3.631, "c": 10.836}, "sites": [["Ca", "1a", 0, 0, 0], ["Ca", "2g", 0, 0, 0.3452], ["Pd", "1d", 0.5, 0.5, 0.5], ["Ag", "2h", 0.5, 0.5, 0.1735]], "relaxed_in": "r²SCAN", "before_relaxation": {"source": "a calculated one from the Alexandria database", "space_group": "P4/mmm", "cell": {"a": 3.671, "c": 10.844}, "sites": [["Ca", "1a", 0, 0, 0], ["Ca", "2g", 0, 0, 0.3445], ["Pd", "1d", 0.5, 0.5, 0.5], ["Ag", "2h", 0.5, 0.5, 0.172]]}}, "values": {"formation_energy_eV_per_atom": -0.414, "energy_above_hull_meV_per_atom": 27, "cohesive_energy_eV_per_atom": 3.1, "band_gap_eV": 0.0, "states_at_fermi_level_per_eV_per_atom": 0.57, "unenhanced_sommerfeld_coefficient_mJ_per_K2_per_mol_of_atoms": 1.34, "density_g_per_cm3": 5.14, "volume_Å3_per_atom": 23.8, "magnetic_order": "none", "dimensions_of_bonding": 3, "is_polar": false, "nearest_neighbours_Å": {"Ca–Pd": 3.07, "Ca–Ag": 3.17}, "neighbours": {"Ca1": "8 Ag at 3.18 Å and 6 Ca (4 at 3.63 and 2 at 3.74 Å)", "Ca2": "4 Pd at 3.07 Å, 4 Ag at 3.17 Å and 6 Ca (1 at 3.35, 4 at 3.63 and 1 at 3.74 Å)", "Pd": "8 Ca at 3.07 Å and 2 Ag at 3.54 Å", "Ag": "8 Ca (4 at 3.17 and 4 at 3.18 Å), 1 Pd at 3.54 Å and 4 Ag at 3.63 Å"}, "shortest_distances_of_other_pairs_Å": {"Pd–Pd": 3.63}, "lowest_mixture_of_other_formulas": [{"formula": "Ca2PdAg", "space_group": "P2_1/m", "share_of_atoms": 0.667, "formation_energy_eV_per_atom": -0.508, "structure_is_from": "Alexandria"}, {"formula": "CaAg", "space_group": "Cmcm", "share_of_atoms": 0.333, "formation_energy_eV_per_atom": -0.306, "structure_is_from": "the Materials Project"}], "energy_above_that_mixture_meV_per_atom": 27}, "notes_on_the_results": {"notes": ["No lower state came from starting with parallel spins. The first, coarse run had moments, which died in the relaxation."]}, "run_times": {"relaxation_and_ground_state": ["The learned potential PET-MAD, first guess at the structure, which DFT may not use (6 atoms): 8 s on 4 vCPUs (AMD EPYC).", "r²SCAN single point, 5 runs (6 atoms): from 10 s (256 k-points, light settings) to 17 s (256 k-points, spin-polarised, light settings) on 4 vCPUs (AMD EPYC), summing to 70 s.", "r²SCAN relaxation (6 atoms, 256 k-points, spin-polarised, 5 steps): 14 s on 16 vCPUs (AMD EPYC).", "r²SCAN single point with band energies (6 atoms, 324 k-points, bands at 156 k-points): 18 s on 4 vCPUs (AMD EPYC).", "Together these used 10 vCPU-minutes."]}}